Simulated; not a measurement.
{"formula": "Na3PaSn2Se6", "space_group": "C2/m", "property": "relaxed structure and formation energy", "method": {"name": "r²SCAN+rVV10", "program": "dft", "known_error": "On compounds of Pa to Cm in our tests, with or without rVV10, it missed over 50 measured formation enthalpies by 0.07 to 0.08 eV per atom and 147 volumes by 2.2% on average. Its competing phases and elements may have used any of our builds. Put on one zero, their energies agreed within 0.13 meV per atom in nine of ten, but about one magnetic run in fifty ended in another state."}, "notes": ["A learned potential took the relaxation's first steps, and DFT finished it. No distortion of lower symmetry was looked for, except any that an order of spins or orbitals brings, so the crystal may be unstable against one.", "The values with spin–orbit coupling rest on a further run, with no atom moved. All the others leave it out. With Pa to Cm we haven't tested the coupling's effect on the formation energy against measurement, and it can differ much between functionals and between programs.", "The hull is built from a list of measured and predicted phases of these elements, in the same method. Most of those were relaxed by a learned potential and then loosely by DFT, which in a few left the potential's cell as it was.", "In our tests the cohesive energies of Th to Cm missed by up to 1 eV per atom.", "A label such as Na1 counts that element's sites, in the structure's order.", "Our list of phases has no other structure of this formula, so none was compared.", "Few compounds of Pa have been made, so a missing competing phase is likelier than usual.", "Protactinium has no stable isotope, so this crystal is radioactive.", "With spin–orbit coupling a gap in r²SCAN+rVV10 is usually too narrow, so it needn't be nearer the real one than the gap without."], "caution": "Some of these results are doubtful; see the notes after them.", "structure": {"cell": {"a": 7.366, "b": 12.768, "c": 7.133, "beta": 110.26}, "sites": [["Na", "2a", 0, 0, 0], ["Na", "4g", 0, 0.3258, 0], ["Pa", "2d", 0, 0.5, 0.5], ["Sn", "4h", 0, 0.1651, 0.5], ["Se", "4i", 0.2648, 0, 0.7329], ["Se", "8j", 0.2352, 0.3432, 0.7347]], "relaxed_in": "r²SCAN+rVV10", "before_relaxation": {"source": "a calculated one from the Alexandria database", "space_group": "C2/m", "cell": {"a": 7.443, "b": 12.903, "c": 7.27, "beta": 110.11}, "sites": [["Na", "2a", 0, 0, 0], ["Na", "4g", 0, 0.3262, 0], ["Pa", "2d", 0, 0.5, 0.5], ["Sn", "4h", 0, 0.1651, 0.5], ["Se", "4i", 0.2654, 0, 0.7293], ["Se", "8j", 0.2334, 0.344, 0.7316]]}}, "values": {"formation_energy_eV_per_atom": -1.176, "energy_above_hull_meV_per_atom": 2, "cohesive_energy_eV_per_atom": 3.96, "band_gap_eV": 1.04, "gap_is_direct": false, "least_direct_gap_eV": 1.07, "density_g_per_cm3": 5.34, "volume_Å3_per_atom": 26.22, "magnetic_order": "none", "formation_energy_with_spin_orbit_eV_per_atom": -1.177, "band_gap_with_spin_orbit_eV": 0.87, "least_direct_gap_with_spin_orbit_eV": 0.9, "dimensions_of_bonding": 3, "is_polar": false, "nearest_neighbours_Å": {"Pa–Se": 2.78, "Sn–Se": 2.96, "Na–Se": 2.97}, "neighbours": {"Na1": "6 Se (4 at 2.97 and 2 at 3.16 Å) [NaSe₆ octahedron, angles 85 to 95°]", "Na2": "6 Se (2 at 2.98, 2 at 3.05 and 2 at 3.08 Å) [NaSe₆ octahedron, angles 83 to 93°]", "Pa": "6 Se (2 at 2.78 and 4 at 2.79 Å) [PaSe₆ octahedron]", "Sn": "6 Se (2 at 2.96, 2 at 2.98 and 2 at 2.99 Å) [SnSe₆ octahedron, angles 81 to 95°]", "Se1": "1 Pa at 2.78 Å, 2 Sn at 2.96 Å and 3 Na (2 at 3.05 and 1 at 3.16 Å)", "Se2": "1 Pa at 2.79 Å, 3 Na (1 at 2.97, 1 at 2.98 and 1 at 3.08 Å) and 2 Sn at 2.98 and 2.99 Å"}, "lowest_mixture_of_other_formulas": [{"formula": "Na3PaSe4", "space_group": "P2/c", "share_of_atoms": 0.667, "formation_energy_eV_per_atom": -1.528, "structure_is_by_analogy": true}, {"formula": "SnSe", "space_group": "Pnma", "share_of_atoms": 0.333, "formation_energy_eV_per_atom": -0.478, "structure_is_from": "the Materials Project"}], "energy_above_that_mixture_meV_per_atom": 2}, "notes_on_the_results": {"notes": ["Through its 6 Se, each Na shares edges with 6 Na, 2 Pa and 4 Sn, and corners with 2 Pa and 4 Sn. Through its 6 Se, Pa shares edges with 6 Na and 6 Sn, and corners with 6 Na. Through its 6 Se, Sn shares edges with 6 Na, 3 Pa and 3 Sn, and corners with 6 Na.", "The formation energy is relative to bcc Na, tetragonal Pa, grey Sn and trigonal Se.", "The relaxed crystal is itself among the listed phases, one from Alexandria.", "No moments survive from a start with parallel spins.", "The band gap is indirect, from the zone-boundary point k = (0, 1, 0) to the zone-boundary point k = (0, 1, 0.5). The least direct gap lies at the zone-boundary point k = (0, 1, 0). Here k is in the reciprocal axes of the conventional cell.", "At its size, the gap in r²SCAN+rVV10 is typically 20 to 40% too narrow, by our tests, and can be under half the real one."]}, "run_times": {"relaxation_and_ground_state": ["The learned potential PET-MAD, first guess at the structure, which DFT may not use (12 atoms): 9 s on 4 vCPUs (Intel Xeon).", "r²SCAN+rVV10 single point, 2 runs (12 atoms): 8 s (3×3×3 k-mesh) and 18 s (36 k-points, spin-polarised) on 4 vCPUs (Intel Xeon).", "r²SCAN+rVV10 single point (12 atoms, 135 k-points): 5 s on 16 vCPUs (AMD EPYC).", "r²SCAN+rVV10 relaxation (12 atoms, 4×4×4 k-mesh, 5 steps): 13 s on 16 vCPUs (AMD EPYC).", "r²SCAN+rVV10 single point with band energies, 2 runs (12 atoms, 36 k-points): 7 s (bands at 80 k-points) and 10 s (bands at 46 k-points) on 16 vCPUs (AMD EPYC).", "r²SCAN+rVV10+SOC single point with band energies, 2 runs (12 atoms, 3×3×3 k-mesh): 8 s (bands at 9 k-points) and 9 s (with a search for the band edges over many further k-points) on 16 vCPUs (AMD EPYC).", "Together these used 16 vCPU-minutes."]}}